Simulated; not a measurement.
{"formula": "Tc", "space_group": "P6_3/mmc", "property": "relaxed structure and ground state", "method": {"name": "r²SCANh", "program": "dft", "in_general": "The crystal is relaxed with density functional theory in a plane-wave PAW code, using r²SCANh, a hybrid of r²SCAN with a tenth of exact exchange, with spin. DFT starts from a learned potential's guess (PET-MAD or PET-OMat) where that lies near the starting structure, and from the starting structure too where the guess goes far. A few collinear magnetic orders are tried wherever a moment survives, and the relaxation keeps the starting symmetry unless such an order lowers it. All this is at 0 K, for perfectly ordered crystals, without zero-point energy, spin–orbit coupling, a Hubbard U or long-range dispersion forces. Here r²SCAN relaxes each crystal first and searches its magnetic orders. r²SCANh then relaxes it again on a coarser k-mesh, and its energy is corrected to the usual mesh by the change that r²SCAN shows between the two. That leaves an error of about 2 meV per atom in an insulator, and up to 20 in a metal. Where both functionals give a crystal no moments and a gap of over 0.15 eV, and r²SCAN shows that the coarser mesh displaces its structure, that is corrected in the same way."}, "notes": ["Technetium has no stable isotope, so this crystal is radioactive.", "r²SCANh began from r²SCAN's result, and ran on a coarser k-mesh. Its energy is corrected to the usual mesh by the change that r²SCAN shows between the two, which in a metal leaves it uncertain by 5 to 20 meV per atom."], "structure": {"cell": {"a": 2.726, "c": 4.363}, "sites": [["Tc", "2c", "1/3", "2/3", 0.25]], "relaxed_in": "r²SCANh", "starting_structure": "a measured one from the Crystallography Open Database", "before_relaxation": {"space_group": "P6_3/mmc", "cell": {"a": 2.74, "c": 4.398}, "sites": [["Tc", "2c", "1/3", "2/3", 0.25]]}}, "values": {"volume_Å3_per_atom": 14.04, "density_g_per_cm3": 11.58, "formation_energy_eV_per_atom": 0.0, "band_gap_eV": 0.0, "magnetic_order": "none"}, "measured": ["Measured at an unlisted temperature: a = 2.740 Å and c = 4.398 Å (Trzebiatowski and Rudzinski, Journal of the Less-Common Metals 6, 244, 1964; COD 1541062). The relaxed volume is 1.8% smaller."], "notes_on_the_results": {"notes": ["Relaxed Tc: space group P6_3/mmc, 2 atoms in the primitive cell, 14.04 Å³ per atom, 11.58 g/cm³", "Neighbours: Tc has 12 Tc (6 at 2.69 and 6 at 2.73 Å) [anticuboctahedron].", "Formation energy: 0.000 eV per atom, from hcp Tc (space group P6_3/mmc).", "Magnetism: no moments. No lower state with moments came from a search in r²SCAN, or from a start with high spins in r²SCANh.", "r²SCAN had relaxed the crystal to 14.20 Å³ per atom.", "Band gap (r²SCANh): none, so it is a metal."]}, "run_times": {"this_calculation": ["r²SCAN single point, 5 runs (2 atoms): from 3 s (2,250 k-points, light settings) to 5 s (8,640 k-points) on 4 vCPUs, summing to 20 s.", "r²SCAN relaxation, 2 runs (2 atoms): 6 s (3,888 k-points, 6 steps) and 8 s (8,640 k-points, 4 steps) on 4 vCPUs (AMD EPYC).", "r²SCANh single point, 3 runs (2 atoms, 1,764 k-points): from 50 s to 75 s (spin-polarised) on 16 vCPUs, summing to 3.3 min.", "r²SCANh relaxation (2 atoms, 1,764 k-points, 5 steps): 2.8 min on 16 vCPUs (AMD EPYC).", "Together these used 1.7 vCPU-hours."]}}